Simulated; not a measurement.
{"formula": "Sr6Y2Al4O15", "space_group": "C2", "property": "point defect", "of": {"defect": "Mn on Y's site"}, "method": {"name": "HSE06 supercell at one k-point, with the atoms held where r²SCAN left them after a search in PBEsol, and corrected for its size", "program": "VASP 6.6.1, with our DFT code for the band gap and the permittivities, and pydefect 0.10.1 for the correction", "known_error": "Twelve levels of V to Ni in five semiconductors, none an oxide or halide, lay 0.2 eV too near the valence band on average and up to 0.75."}, "notes": ["Charges from +4 to −2 were calculated, in a supercell of 81 atoms whose images lie 9.6 Å apart. There, at one k-point, VASP relaxed 38 defect structures with PBEsol, and then, with r²SCAN, the best at each charge that the defect held. A relaxation stops, often at its first step in the second functional, once it is predicted to gain under 4 meV more in the first or 8 meV in the second, and that gain is counted. One that runs out of steps may have up to 50 meV left. The size correction (after Kumagai and Oba) uses a static permittivity of 12 to 21 by axis.", "Where Mn has a partly filled d or f shell, its levels are less sure, since its structures and spins are r²SCAN's, and a hybrid too can misplace such a shell.", "The remaining notes are on the crystal's structure and ground state.", "The gap in r²SCAN is typically 20 to 30% too narrow, by our tests."], "caution": "Some of these results are doubtful; see the notes after them.", "values": {"host_band_gap_eV": 5.72, "stable_charges": [1, 0, -1], "transition_levels": [{"charges": "+1/0", "above_valence_band_eV": 1.11, "below_conduction_band_eV": 4.62}, {"charges": "0/-1", "above_valence_band_eV": 2.45, "below_conduction_band_eV": 3.27}]}, "structure": {"cell": {"a": 17.58, "b": 5.733, "c": 7.697, "beta": 90.75}, "sites": [["Sr", "2a", 0, 0, 0], ["Sr", "2b", 0, 0.9351, 0.5], ["Sr", "4c", 0.1591, 0.5644, 0.9671], ["Sr", "4c", 0.1733, 0.5451, 0.5042], ["Y", "4c", 0.157, 0.0404, 0.2463], ["Al", "4c", 0.0131, 0.5004, 0.2267], ["Al", "4c", 0.1907, 0.0521, 0.7561], ["O", "2a", 0, 0.5037, 0], ["O", "4c", 0.0432, 0.2159, 0.272], ["O", "4c", 0.0706, 0.6136, 0.6918], ["O", "4c", 0.0883, 0.7039, 0.2589], ["O", "4c", 0.1371, 0.0324, 0.9481], ["O", "4c", 0.1592, 0.0398, 0.5372], ["O", "4c", 0.2399, 0.3199, 0.7667], ["O", "4c", 0.2393, 0.3293, 0.2269]], "relaxed_in": "r²SCAN", "starting_structure": "a calculated one from the Materials Project"}, "ground_state": {"method": "r²SCAN", "program": "our DFT code", "energy_above_hull_meV_per_atom": 0, "magnetic_order": "none"}, "notes_on_the_results": {"notes": ["VASP then ran HSE06 on three of the defect's structures and on the perfect cell, with the atoms held. Those are the states that were stable in r²SCAN or might become so, and the hybrid hasn't tested any other charge. The valence-band top is the perfect cell's highest level, moved by r²SCAN's step from its k-point to the true top, and the gap of 5.7 eV is HSE06's by our DFT code.", "As the Fermi level rises through the gap, the defect's charge goes from +1 to 0, then −1. (+1/0) lies 1.11 eV above the valence-band top and 4.62 eV below the conduction-band bottom. (0/−1) lies 2.45 eV above the valence-band top and 3.27 eV below the conduction-band bottom.", "Counting from the valence-band top, the study from r²SCAN's energies, in the same gap, has (+1/0) at 1.82 eV; (0/−1) at 2.86 eV.", "At a charge of +1, with three unpaired electrons and 95% of the atoms' spin on one Mn, it has 6 O at 1.92 to 2.10 Å, where Y had 6 O at 2.21 to 2.32 Å. At a charge of 0, with four unpaired electrons and 96% of the atoms' spin on one Mn, it has 6 O at 1.93 to 2.37 Å, where Y had 6 O at 2.21 to 2.32 Å. At a charge of −1, with five unpaired electrons and 96% of the atoms' spin on one Mn, it has 6 O at 2.12 to 2.32 Å, where Y had 6 O at 2.21 to 2.32 Å.", "Places off the site weren't searched at a charge of +4, and so small an ion may lie lower at one. Only the nearest neighbours are listed, so longer bonds may be left out.", "HSE06 often makes so wide a gap too narrow, by a few tenths of an eV or, in the widest, by over 2 eV, so levels may lie further from one edge or both than is given, and one just inside the true gap may be missed."]}, "run_times": {"this_property": ["Our DFT code, r²SCAN single point (27 atoms, 24 k-points): 18 s on 4 vCPUs (Intel Xeon).", "Our DFT code, HSE06 single point with band energies (27 atoms, 15 k-points, bands at 3 k-points): 6.9 min on 16 vCPUs (Intel Xeon).", "Our DFT code, r²SCAN single point with band energies (27 atoms, 50 k-points, bands at 4 k-points): 35 s on 16 vCPUs (Intel Xeon).", "Our DFT code, r²SCAN DFPT Γ-point phonons, permittivity and Born charges with their ground state (27 atoms, 24 k-points, 48-point k-mesh for the field's response in a reduced basis): 33 min on 16 vCPUs (Intel Xeon).", "pydefect, finite-size charge corrections, 38 runs: 1 to 3 s each on 4 vCPUs, summing to 94 s.", "Its runs, timed or not, include those on the perfect crystal, and the semilocal search for the defect's structures."]}}